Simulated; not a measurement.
{"material": "Al0.75Sc0.25N with O on 6.25% of the anion sites and compensating vacancies on 2.08% of the cation sites, as a (0001) film at 0% biaxial strain", "series": ["Al0.75Sc0.25N with 3 O on anion sites and 1 cation vacancy, in a cell of 48 formula units, as a film: the strain changes"], "method": "Plane-wave PAW DFT in our DFT code, with static nuclei, in a neutral periodic cell of 48 formula units, Al35Sc12N45O3. Structures were searched with the learned potential PET-MAD, which also proposed the steps, and relaxed on r²SCAN+rVV10's forces at the k-point (¼, ¼, ¼). Values in r²SCAN, PBEsol and LDA are each relaxed again in that functional, on its own lattice, and HSE06's are single points on the r²SCAN+rVV10 structures. Energies, gaps and charges are taken on four k-points that include Γ, after a search for lower electronic states, which also tries spin in the main method, and in the others if the gap is narrow. A gap is between the last filled and the first empty level there, a defect's included. The smooth cutoff is centred at 570 eV, or 510 eV in HSE06. The film is a bulk cell with no surfaces, whose plane is held at this strain from the same composition's stress-free wurtzite phase (positive is tensile). Its height is free. The cations are in one fixed quasi-random arrangement. Coordinations are Hoppe's effective ones, with their weighted bond lengths. The dopants' and vacancies' sites aren't searched again in the reversed state, so it can differ in energy. Uniform reversal is a climbing elastic band on which the columns of atoms along c are held in step. The atoms are otherwise free. A barrier is its top over the starting state. That top wasn't tested for a second unstable direction, so a lower way may lie beside it. The polarisation is half the charge that a reversal moves along c, by Berry phases. Those phases, and the images' and the reversed state's energies, are at (¼, ¼, ¼). The steepest slope is the field along c at which the band's own path would run downhill throughout. Nothing is relaxed in a field, so it only estimates the intrinsic coercive field. Real films switch by nuclei and moving walls, at lower fields. The free path holds no atoms, and its barrier depends on the cell's size. It was searched with PET-MAD, on which its way between the saddles rests. The other methods have only the saddle that is highest in the main one.", "known_errors": ["The checks against measurements give mean differences, for r²SCAN+rVV10 unless another method is named. Our marks were set beforehand. A value's is in brackets, and changes between compositions or stresses have to be within 50% of their size, with 80% going the right way.", "The polarisation, against the remanent one of AlScN, AlBN, AlYN, AlGdN, GaScN and ZnMgO films: 7% off on 15 values (mark 10%); the changes are 37% off; 6 of 6 go the right way. This met our marks.", "The steepest slope of a uniform reversal's energy against its polarisation, in stress-free cells, against alloy films' coercive fields: 4.0 times as large on 9 values (mark 50%). This missed our marks. In clamped AlScN it's 6 times. Films switch by nuclei and moving walls.", "That slope's relative changes, against those of coercive fields: the changes are 39% off; 12 of 14 go the right way. This met our marks.", "Barriers have no measured values. Other dopants weren't checked, nor the effects of vacancies.", "VASP's r²SCAN+rVV10 differs by 1% on 6 barriers (of 228 meV per formula unit on average).", "In undoped crystals, on 24 barriers (of 409 meV per formula unit on average), the differences from the RPA are 3% for r²SCAN+rVV10, 4% for r²SCAN, 8% for PBEsol, 4% for LDA and 2% for HSE06.", "The free path is searched twice, the second time harder, and the lower sound one is kept. ", "Our DFT code warns that the Berry phases' mesh is coarse, but 2×2×4 k-points changed 7 polarisations by 0.2% at most.", "Another quasi-random arrangement of the dopants changed 12 uniform barriers by 4% on average, and 19 meV per formula unit at most."], "starting_state": {"r²SCAN+rVV10": {"a_A": 3.221, "c_A": 4.999, "c_over_a": 1.552, "mean_u": 0.3931, "least_and_most_buckling_of_a_column_A": [0.07, 0.65], "volume_per_cation_site_A3": 22.46, "by_element": {"Al": {"coordination": 4.0, "bond_A": 1.895, "bader_charge_e": 2.5}, "Sc": {"coordination": 4.1, "bond_A": 2.073, "bader_charge_e": 1.9}, "N": {"coordination": 3.8, "bond_A": 1.927, "bader_charge_e": -2.34}, "O": {"coordination": 2.8, "bond_A": 1.873, "bader_charge_e": -1.59}}, "mean_stress_in_the_plane_GPa": 0.0}, "gap_eV": {"r²SCAN+rVV10": 3.73, "HSE06": 4.62}}, "uniform_reversal": {"by the layered hexagonal structure": {"motion": "Each buckled layer flattens, and buckles the other way.", "barrier_meV_per_formula_unit": {"r²SCAN+rVV10": 283.0, "r²SCAN": 291.9, "PBEsol": 241.8, "LDA": 239.1, "HSE06": 283.9}, "polarisation_uC_per_cm2": {"r²SCAN+rVV10": 112.7, "r²SCAN": 112.9, "PBEsol": 111.5, "LDA": 112.7}, "steepest_slope_as_a_field_there_and_back_MV_per_cm": {"r²SCAN+rVV10": [28.1, 26.7], "r²SCAN": [28.7, 27.2], "PBEsol": [24.5, 23.4], "LDA": [24.8, 23.6]}, "reversed_state's_energy_meV_per_formula_unit": {"r²SCAN+rVV10": 10.7, "r²SCAN": 10.7, "PBEsol": 9.2, "LDA": 9.3}, "r²SCAN+rVV10": {"anions'_mean_travel_against_the_cations_A": 1.079, "effective_charge_of_an_anion_over_that_travel_e": -2.93, "images": {"charge_switched_uC_per_cm2": [0.0, 6.5, 16.6, 30.9, 51.5, 80.1, 112.9, 144.0, 172.1, 193.2, 208.2, 218.7, 225.4], "energy_meV_per_formula_unit": [0.0, 12.5, 49.3, 105.5, 177.3, 250.8, 282.8, 254.1, 184.8, 114.0, 57.8, 22.2, 10.7], "largest_force_left_eV_per_A": 0.03}}, "top": {"r²SCAN+rVV10": {"a_A": 3.221, "c_A": 4.463, "c_over_a": 1.385, "mean_u": 0.5005, "least_and_most_buckling_of_a_column_A": [-0.01, 0.0], "volume_per_cation_site_A3": 20.05, "by_element": {"Al": {"coordination": 3.5, "bond_A": 1.845, "bader_charge_e": 2.52}, "Sc": {"coordination": 4.4, "bond_A": 2.034, "bader_charge_e": 1.86}, "N": {"coordination": 3.6, "bond_A": 1.883, "bader_charge_e": -2.35}, "O": {"coordination": 2.4, "bond_A": 1.848, "bader_charge_e": -1.61}}, "mean_stress_in_the_plane_GPa": -26.4}, "gap_eV": {"r²SCAN+rVV10": 2.26, "HSE06": 3.08}}}}, "lowest_free_path_found": {"search": "PET-MAD relaxed 10 paths, towards 1 reversed state. The one that was kept, by its r²SCAN+rVV10 top, began as the route by the layered hexagonal structure, taken by single columns. It has 18 high summits in PET-MAD, of which r²SCAN+rVV10 refined 1.", "barrier_meV_per_formula_unit": {"r²SCAN+rVV10": 72.3, "r²SCAN": 70.0, "PBEsol": 69.0, "LDA": 71.4, "HSE06": 69.9}, "r²SCAN+rVV10": {"barrier_eV_per_cell": 3.47, "barrier_over_the_lowest_uniform_one": 0.26, "columns_at_the_top": {"under a fifth of the way": 7, "on their way": 2, "over four fifths of the way": 15}}, "top": {"r²SCAN+rVV10": {"a_A": 3.221, "c_A": 5.038, "c_over_a": 1.564, "mean_u": 0.535, "least_and_most_buckling_of_a_column_A": [-0.65, 0.63], "volume_per_cation_site_A3": 22.64, "by_element": {"Al": {"coordination": 3.9, "bond_A": 1.887, "bader_charge_e": 2.5}, "Sc": {"coordination": 4.0, "bond_A": 2.067, "bader_charge_e": 1.9}, "N": {"coordination": 3.7, "bond_A": 1.919, "bader_charge_e": -2.34}, "O": {"coordination": 2.7, "bond_A": 1.872, "bader_charge_e": -1.6}}, "mean_stress_in_the_plane_GPa": -1.6}, "gap_eV": {"r²SCAN+rVV10": 3.61, "HSE06": 4.46}}}, "changes": {"from": "Al0.75Sc0.25N with O on 6.25% of the anion sites and compensating vacancies on 2.08% of the cation sites, stress-free", "the barrier to uniform reversal by the layered hexagonal structure, in meV per formula unit": {"r²SCAN+rVV10": 158.6, "r²SCAN": 157.7, "PBEsol": 149.3, "LDA": 152.7, "HSE06": 159.4, "methods_agree_on_the_sign": "yes"}, "the barrier on the lowest free path found, in meV per formula unit": {"r²SCAN+rVV10": 1.2, "r²SCAN": 0.9, "PBEsol": 1.5, "LDA": 1.9, "HSE06": 1.1, "methods_agree_on_the_sign": "too close to tell"}, "the polarisation that reverses by the layered hexagonal structure, in μC/cm²": {"r²SCAN+rVV10": 0.1, "r²SCAN": 0.0, "PBEsol": 0.0, "LDA": 0.1, "methods_agree_on_the_sign": "too close to tell"}}, "r²SCAN+rVV10_structure_at_the_top_by_the_layered_hexagonal_structure": {"cell_A": [[9.664, 0.0, 0.0], [0.0, 11.159, 0.0], [0.0, 0.0, 8.925]], "fractional_positions": {"Al": "0.9969 0.0050 0.9735; 0.1521 0.2540 0.9733; 0.9967 0.1635 0.2253; 0.1640 0.4129 0.2277; 0.9966 0.0008 0.4716; 0.1543 0.2495 0.4714; 0.9906 0.1662 0.7202; 0.1545 0.4165 0.7150; 0.9975 0.4977 0.9698; 0.0039 0.6685 0.2258; 0.1632 0.9191 0.2257; 0.9941 0.5014 0.4743; 0.1646 0.7494 0.4712; 0.9963 0.6653 0.7186; 0.1599 0.9172 0.7187; 0.3267 0.1733 0.2229; 0.4988 0.4124 0.2267; 0.5038 0.2495 0.4747; 0.5095 0.7467 0.9665; 0.5013 0.9202 0.2243; 0.5054 0.7492 0.4767; 0.5059 0.9153 0.7203; 0.8340 0.2509 0.9713; 0.6655 0.1626 0.2285; 0.6719 0.9985 0.4732; 0.8304 0.2485 0.4749; 0.6704 0.1634 0.7198; 0.8365 0.4151 0.7225; 0.6764 0.5055 0.9684; 0.8384 0.7494 0.9711; 0.8388 0.9189 0.2295; 0.6727 0.5013 0.4788; 0.8386 0.7520 0.4738; 0.6784 0.6713 0.7203; 0.8381 0.9167 0.7158", "Sc": "0.1624 0.7491 0.9718; 0.3315 0.0016 0.9739; 0.5005 0.2593 0.9777; 0.3340 0.9992 0.4713; 0.3236 0.1721 0.7225; 0.5028 0.4223 0.7259; 0.3359 0.6555 0.2134; 0.3287 0.4911 0.4712; 0.3337 0.6639 0.7255; 0.6749 0.9962 0.9728; 0.8358 0.4131 0.2236; 0.6720 0.6704 0.2248", "N": "0.0009 0.0021 0.2258; 0.1573 0.2492 0.2189; 0.9946 0.1640 0.4735; 0.1437 0.4089 0.4698; 0.9989 0.0032 0.7196; 0.1431 0.2569 0.7268; 0.9928 0.1670 0.9725; 0.0122 0.5075 0.2178; 0.1622 0.7555 0.2218; 0.0012 0.6643 0.4746; 0.1534 0.9119 0.4707; 0.9965 0.5018 0.7263; 0.1540 0.7543 0.7217; 0.9889 0.6573 0.9702; 0.1535 0.9232 0.9737; 0.3328 0.0046 0.2249; 0.4998 0.2469 0.2263; 0.3282 0.1831 0.4712; 0.5182 0.4115 0.4802; 0.3328 0.9885 0.7203; 0.5104 0.2444 0.7252; 0.3170 0.1798 0.9751; 0.3320 0.4776 0.2360; 0.4991 0.7606 0.2202; 0.3352 0.6761 0.4718; 0.5141 0.9116 0.4746; 0.3166 0.4897 0.7070; 0.5164 0.7519 0.7233; 0.5014 0.9056 0.9703; 0.6694 0.9978 0.2272; 0.8311 0.2364 0.2298; 0.6655 0.1630 0.4729; 0.8334 0.4156 0.4762; 0.6721 0.9988 0.7193; 0.8295 0.2506 0.7170; 0.6755 0.1717 0.9754; 0.8347 0.4138 0.9702; 0.6561 0.4947 0.2193; 0.8500 0.7581 0.2300; 0.6724 0.6664 0.4753; 0.8352 0.9171 0.4734; 0.6843 0.5099 0.7284; 0.8388 0.7540 0.7155; 0.6747 0.6691 0.9705; 0.8497 0.9084 0.9722", "O": "0.1474 0.4107 0.9734; 0.5159 0.4326 0.9748; 0.3493 0.6706 0.9683"}}, "run_times": ["one route's r²SCAN+rVV10 relaxations and elastic bands in our DFT code, with starts and steps from PET-MAD (95 atoms): 800 s on 8 vCPUs (AMD EPYC 9755).", "a search for paths with PET-MAD, and its r²SCAN+rVV10 saddles in our DFT code, 2 runs (95 atoms): 2,290 to 10,599 s each on 16 vCPUs (AMD EPYC 9755).", "r²SCAN+rVV10 single points in our DFT code, with a search for lower electronic states and Bader charges (95 atoms): 575 s on 8 vCPUs (AMD EPYC 9755).", "the phases, bands and saddle relaxed again in r²SCAN, in our DFT code, with steps from PET-MAD (95 atoms): 553 s on 8 vCPUs (AMD EPYC 9755).", "r²SCAN single points in our DFT code, with a search for lower electronic states (95 atoms): 246 s on 8 vCPUs (AMD EPYC 9755).", "the phases, bands and saddle relaxed again in PBEsol, in our DFT code, with steps from PET-MAD (95 atoms): 449 s on 8 vCPUs (AMD EPYC 9755).", "PBEsol single points in our DFT code, with a search for lower electronic states (95 atoms): 63 s on 8 vCPUs (AMD EPYC 9755).", "the phases, bands and saddle relaxed again in LDA, in our DFT code, with steps from PET-MAD (95 atoms): 444 s on 8 vCPUs (AMD EPYC 9755).", "LDA single points in our DFT code, with a search for lower electronic states (95 atoms): 57 s on 8 vCPUs (AMD EPYC 9755).", "HSE06 single points in our DFT code, with a search for lower electronic states (95 atoms): 25 s on one H100.", "r²SCAN+rVV10 single points in our DFT code, with a search for lower electronic states and Berry phases (95 atoms): 395 s on 8 vCPUs (AMD EPYC 9755).", "r²SCAN single points in our DFT code, with a search for lower electronic states and Berry phases (95 atoms): 359 s on 8 vCPUs (AMD EPYC 9755).", "PBEsol single points in our DFT code, with a search for lower electronic states and Berry phases (95 atoms): 119 s on 8 vCPUs (AMD EPYC 9755).", "LDA single points in our DFT code, with a search for lower electronic states and Berry phases (95 atoms): 107 s on 8 vCPUs (AMD EPYC 9755)."]}